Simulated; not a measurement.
{"material": "amorphous SiO₂/largely crystalline HfO₂ with an oxide layer of 75% Ba and 25% Yb", "family": "dipole layers between amorphous silica and largely crystalline hafnia", "design": {"dopant": "Yb", "codopant": "Ba", "share": 75}, "added_cations_1e14_per_cm2": {"Ba": 5.44, "Yb": 1.81}, "method": "Learned potentials made this structure. NEP89 quenched the two films, and PET-MAD relaxed them, and then, with every mass set to 25 u, melted the middle of the stack at 5000 K, held it at 3200 K for 4.5 ps, cooled it to 1400 K in 9 ps and then to 100 K, and relaxed it. r²SCAN in VASP at 420 eV (PAW, Γ point, dipole correction) then relaxed it for up to 12 steps, towards 0.12 eV/Å. Atoms tagged 0 stayed where the potentials put them, and those tagged 2 moved as one body. A threshold shift is the vacuum step of a blank, which is the same stack with a layer of HfO₂, less this stack's. The learned potential is poor for open 4f shells, so it melted Lu in place of Yb, and only the DFT relaxation tells the two apart. There Yb is trivalent, with its 4f electrons held in the core, so their levels are left out of the gap. Our DFT code has no PAW file of Eu, Gd or Yb with 4f in the core, so VASP calculated these cells. The undoped ones are our DFT code's.", "check_against_measurements": "This method missed its check: for six elements, differences between mean shifts were 0.32 V off, where 0.25 was allowed and predicting no change gives 0.44. That supports a large change's direction, and not its size. The other quantities are unchecked. No measured shift was compared for Ba. No measured shift was compared for Yb.", "limits": "There is no silicon channel, gate metal or fixed charge, and the layer was put at the interface by hand. The potentials have no explicit long-range electrostatics. PET-MAD's energies favour large dipoles more than r²SCAN's do, so it probably exaggerates differences between layers. The slab's free faces can set its gap. The melt's height is fixed by an assumed volume for each oxide, which the added thickness mostly repeats.", "note": "This is one small glass. Its step scatters from glass to glass by 0.6 to 1.2 V, depending on the layer, so only the mean of many is a prediction. A state's shares are of its weight inside VASP's PAW spheres, and another division would give other shares.", "zero_of_the_shifts": "The blank only adds HfO₂ to HfO₂, which should shift nothing, yet its vacuum step lies 0.26 ± 0.05 V from that of the stack with no layer, for an unknown cause. So the zero of these shifts is unsure by about that much, and those from the blank were mostly more negative than the measured ones.", "threshold_shift_of_all_cells_V": {"mean": -1.179, "standard_error": 0.086, "cells": 127, "mean_from_the_stack_with_no_layer": -0.911}, "r2SCAN": {"vacuum_step_hafnia_less_silica_eV": -0.899, "slab_gap_eV": 4.535, "highest_filled_state_shares": {"Si": 0.0, "O": 0.95, "Hf": 0.05, "Ba": 0.0, "Yb": 0.0}, "lowest_empty_state_shares": {"Si": 0.0, "O": 0.14, "Hf": 0.85, "Ba": 0.0, "Yb": 0.0}, "threshold_shift_V": -0.494, "largest_force_left_eV_per_angstrom": 0.243, "dopants": {"Ba": {"effective_coordination_number": 5.34, "oxygen_bond_angstrom": 2.66, "share_of_its_oxygens_on_Si": 0.57, "share_of_its_oxygens_on_Hf": 0.5}, "Yb": {"effective_coordination_number": 5.59, "oxygen_bond_angstrom": 2.181, "share_of_its_oxygens_on_Si": 0.2, "share_of_its_oxygens_on_Hf": 0.9}}, "Si_O_Si_bridges": 42, "oxygens_on_one_Si": 12, "O_O_bonds": 0}, "structure_from_the_learned_potentials": {"cell_angstrom": [10.5, 10.5, 29.0], "elements": "Si O O O O O O O O O Si Si O Si O O O O O Si O O Si Si Si O O Si O O O O O Si Si Si Si O O O Si O Si O O Si O Si O O O O O O O Si Si O O Si O Si Si O O Si O O O O O Si Hf Hf O Hf Hf O O O Hf O Hf O O O O O O O O O O O Hf Hf O O O O O O O O O O O Hf O O O Hf O Hf Hf O Hf O O Hf O Hf Hf O O Hf O O Hf O O Hf Hf O Hf O O O Hf O Hf O O Hf O O O O Ba O O O Ba Ba Yb O Ba Ba Yb Ba O", "tags": "01001000000011111010000110011010001111010101011010101011001001100001111011121212221222222221112211222112122112121211121212221112211121211112122111111111111111111", "positions_angstrom": [[1.001, 0.464, 6.022], [0.771, 9.062, 9.634], [0.733, 9.462, 5.396], [10.414, 1.648, 5.681], [2.773, 7.791, 10.634], [9.079, 9.995, 8.36], [3.467, 5.588, 7.235], [7.79, 6.24, 5.034], [2.524, 7.428, 5.409], [0.857, 7.606, 7.347], [3.625, 1.691, 6.486], [9.263, 5.832, 5.617], [8.406, 2.454, 10.01], [3.722, 9.083, 11.094], [3.292, 3.007, 11.598], [9.435, 10.456, 14.12], [6.938, 6.479, 11.478], [1.061, 4.887, 7.584], [0.561, 3.228, 10.72], [0.24, 6.236, 7.977], [2.949, 3.075, 6.973], [9.174, 3.035, 7.714], [0.988, 7.881, 5.745], [7.228, 4.839, 11.137], [2.064, 3.852, 10.878], [4.939, 6.402, 5.086], [7.831, 2.153, 5.656], [9.814, 2.171, 10.834], [0.434, 6.497, 9.576], [4.55, 7.909, 7.166], [5.438, 1.923, 12.728], [6.599, 3.22, 7.714], [0.977, 0.293, 7.628], [2.572, 4.368, 7.847], [9.422, 1.544, 14.036], [0.093, 10.31, 8.915], [2.53, 6.283, 15.53], [7.377, 8.943, 10.236], [10.41, 6.859, 5.024], [5.196, 8.372, 11.677], [3.802, 6.824, 6.201], [5.708, 4.119, 11.267], [9.294, 2.764, 6.09], [7.638, 4.764, 9.532], [5.089, 1.95, 5.818], [6.35, 7.751, 10.691], [2.751, 4.133, 9.417], [7.906, 3.385, 8.691], [8.271, 4.419, 12.214], [3.947, 0.714, 7.719], [3.124, 9.895, 12.275], [9.305, 6.053, 7.241], [10.445, 0.872, 10.11], [6.349, 5.993, 7.196], [1.888, 5.144, 11.784], [4.896, 2.641, 11.422], [7.565, 9.588, 8.69], [6.233, 4.165, 5.259], [0.453, 7.719, 11.966], [6.339, 5.727, 5.59], [6.504, 0.295, 8.464], [4.953, 0.583, 8.987], [1.074, 7.733, 10.511], [2.498, 0.951, 5.574], [7.126, 8.416, 7.671], [6.422, 2.822, 6.127], [9.533, 4.225, 5.365], [2.641, 4.655, 15.298], [5.57, 7.122, 9.441], [5.055, 1.849, 9.993], [4.348, 9.822, 9.789], [5.906, 7.376, 7.901], [1.703, 2.928, 19.819], [8.614, 2.632, 19.888], [6.951, 1.562, 19.84], [8.752, 7.01, 23.547], [5.087, 8.274, 19.806], [1.749, 8.264, 21.962], [3.32, 1.67, 19.595], [1.752, 0.29, 22.157], [3.501, 9.676, 22.446], [5.251, 8.264, 21.964], [6.932, 5.146, 18.395], [0.004, 5.86, 23.97], [3.501, 3.053, 23.917], [8.752, 5.538, 22.161], [0.001, 8.3, 23.919], [5.25, 3.014, 21.961], [6.997, 3.052, 23.917], [7.001, 8.303, 23.922], [3.503, 0.613, 23.971], [1.764, 9.799, 18.359], [5.124, 1.5, 17.816], [3.11, 2.041, 16.081], [3.502, 4.425, 22.446], [0.001, 9.675, 22.449], [8.003, 2.062, 14.717], [0.092, 2.332, 14.946], [0.002, 3.052, 23.915], [7.0, 0.613, 23.976], [1.752, 3.015, 21.961], [5.498, 6.604, 18.669], [0.09, 4.246, 20.284], [3.502, 5.862, 23.973], [5.074, 4.075, 18.288], [8.75, 8.264, 21.964], [5.253, 0.289, 22.157], [1.503, 3.225, 16.262], [3.425, 4.185, 20.326], [5.25, 5.539, 22.158], [3.292, 7.019, 19.881], [7.001, 9.675, 22.451], [9.026, 1.57, 17.9], [1.753, 7.01, 23.544], [5.19, 2.551, 19.663], [3.073, 6.653, 17.064], [0.007, 0.335, 18.633], [8.75, 0.288, 22.162], [7.003, 8.954, 20.109], [5.252, 1.76, 23.544], [3.561, 9.494, 20.409], [8.751, 1.761, 23.546], [5.251, 7.01, 23.547], [7.0, 5.864, 23.971], [4.723, 9.211, 18.046], [3.28, 0.689, 17.591], [5.988, 9.112, 15.376], [0.002, 0.613, 23.971], [1.752, 1.762, 23.544], [8.37, 6.56, 18.735], [0.028, 9.538, 20.368], [1.826, 8.45, 19.874], [7.0, 4.426, 22.446], [1.931, 4.32, 18.187], [0.002, 4.426, 22.445], [1.325, 1.826, 17.869], [6.924, 4.147, 20.251], [10.477, 1.675, 20.13], [8.938, 8.17, 19.759], [1.754, 5.54, 22.154], [3.639, 5.459, 18.697], [3.497, 8.304, 23.916], [8.75, 3.014, 21.962], [4.395, 8.42, 16.175], [9.208, 9.336, 18.208], [8.686, 4.002, 18.452], [10.398, 4.504, 16.469], [0.34, 7.167, 19.456], [6.762, 10.304, 13.266], [1.153, 6.918, 15.079], [3.786, 7.019, 14.728], [3.157, 9.86, 15.965], [1.27, 9.351, 13.948], [7.073, 10.394, 17.434], [10.339, 5.386, 18.472], [7.068, 4.504, 16.504], [4.067, 6.001, 12.392], [10.302, 5.516, 13.184], [8.757, 3.194, 16.426], [5.246, 3.09, 15.288], [9.557, 1.925, 12.422]]}, "structure_after_r2SCAN": {"cell_angstrom": [10.5, 10.5, 29.0], "elements": "Si O O O O O O O O O Si Si O Si O O O O O Si O O Si Si Si O O Si O O O O O Si Si Si Si O O O Si O Si O O Si O Si O O O O O O O Si Si O O Si O Si Si O O Si O O O O O Si Hf Hf O Hf Hf O O O Hf O Hf O O O O O O O O O O O Hf Hf O O O O O O O O O O O Hf O O O Hf O Hf Hf O Hf O O Hf O Hf Hf O O Hf O O Hf O O Hf Hf O Hf O O O Hf O Hf O O Hf O O O O Ba O O O Ba Ba Yb O Ba Ba Yb Ba O", "tags": "01001000000011111010000110011010001111010101011010101011001001100001111011121212221222222221112211222112122112121211121212221112211121211112122111111111111111111", "positions_angstrom": [[1.001, 0.464, 6.022], [0.793, 9.053, 9.593], [0.733, 9.462, 5.396], [10.414, 1.648, 5.681], [2.761, 7.756, 10.604], [9.079, 9.995, 8.36], [3.467, 5.588, 7.235], [7.79, 6.24, 5.034], [2.524, 7.428, 5.409], [0.857, 7.606, 7.347], [3.625, 1.691, 6.486], [9.263, 5.832, 5.617], [8.362, 2.414, 9.973], [3.725, 9.052, 11.028], [3.273, 3.085, 11.593], [9.37, 10.425, 14.11], [6.959, 6.449, 11.468], [1.061, 4.887, 7.584], [0.506, 3.217, 10.73], [0.24, 6.236, 7.977], [2.949, 3.075, 6.973], [9.174, 3.035, 7.714], [0.988, 7.881, 5.745], [7.23, 4.81, 11.115], [1.992, 3.872, 10.876], [4.939, 6.402, 5.086], [7.831, 2.153, 5.656], [9.774, 2.145, 10.79], [0.403, 6.499, 9.572], [4.55, 7.909, 7.166], [5.402, 1.925, 12.668], [6.599, 3.22, 7.714], [0.977, 0.293, 7.628], [2.572, 4.368, 7.847], [9.341, 1.506, 13.947], [0.098, 10.299, 8.902], [2.428, 6.483, 15.267], [7.362, 8.925, 10.23], [10.41, 6.859, 5.024], [5.166, 8.322, 11.651], [3.802, 6.824, 6.201], [5.713, 4.094, 11.192], [9.294, 2.764, 6.09], [7.676, 4.772, 9.518], [5.089, 1.95, 5.818], [6.345, 7.716, 10.69], [2.709, 4.131, 9.419], [7.906, 3.385, 8.691], [8.281, 4.361, 12.177], [3.947, 0.714, 7.719], [3.113, 9.971, 12.112], [9.305, 6.053, 7.241], [10.455, 0.874, 10.072], [6.349, 5.993, 7.196], [1.789, 5.184, 11.747], [4.854, 2.646, 11.372], [7.565, 9.588, 8.69], [6.233, 4.165, 5.259], [0.411, 7.786, 11.927], [6.339, 5.727, 5.59], [6.504, 0.295, 8.464], [4.947, 0.55, 8.97], [1.065, 7.731, 10.49], [2.498, 0.951, 5.574], [7.126, 8.416, 7.671], [6.422, 2.822, 6.127], [9.533, 4.225, 5.365], [2.565, 4.869, 14.947], [5.584, 7.077, 9.434], [4.987, 1.819, 9.969], [4.409, 9.731, 9.717], [5.906, 7.376, 7.901], [1.662, 3.076, 19.433], [8.595, 2.79, 19.495], [6.921, 1.741, 19.457], [8.71, 7.142, 23.132], [5.05, 8.438, 19.416], [1.707, 8.396, 21.548], [3.296, 1.844, 19.218], [1.71, 0.421, 21.743], [3.459, 9.808, 22.032], [5.209, 8.396, 21.55], [6.91, 5.319, 18.011], [-0.038, 5.992, 23.556], [3.459, 3.185, 23.503], [8.71, 5.669, 21.746], [-0.04, 8.432, 23.505], [5.208, 3.146, 21.547], [6.955, 3.184, 23.502], [6.959, 8.434, 23.508], [3.461, 0.745, 23.556], [1.728, 9.962, 17.97], [5.095, 1.654, 17.436], [3.058, 2.212, 15.753], [3.46, 4.557, 22.032], [-0.04, 9.807, 22.034], [7.9, 2.016, 14.583], [0.002, 2.388, 14.749], [-0.04, 3.184, 23.501], [6.958, 0.745, 23.561], [1.71, 3.147, 21.547], [5.476, 6.76, 18.33], [0.056, 4.391, 19.874], [3.46, 5.994, 23.559], [5.064, 4.236, 17.901], [8.709, 8.396, 21.55], [5.211, 0.421, 21.742], [1.481, 3.384, 15.944], [3.399, 4.329, 19.935], [5.208, 5.671, 21.743], [3.254, 7.187, 19.484], [6.959, 9.807, 22.036], [9.0, 1.746, 17.584], [1.711, 7.141, 23.13], [5.166, 2.718, 19.281], [3.152, 6.803, 16.727], [-0.021, 0.496, 18.271], [8.708, 0.42, 21.747], [6.97, 9.105, 19.712], [5.21, 1.892, 23.13], [3.515, 9.645, 20.006], [8.709, 1.892, 23.132], [5.209, 7.142, 23.132], [6.958, 5.995, 23.556], [4.685, 9.388, 17.681], [3.257, 0.854, 17.241], [6.007, 9.123, 15.069], [-0.04, 0.744, 23.557], [1.711, 1.894, 23.13], [8.328, 6.734, 18.353], [-0.004, 9.69, 19.968], [1.793, 8.605, 19.482], [6.958, 4.558, 22.032], [1.912, 4.493, 17.801], [-0.04, 4.558, 22.031], [1.284, 2.001, 17.532], [6.877, 4.304, 19.855], [10.453, 1.82, 19.771], [8.906, 8.336, 19.358], [1.712, 5.672, 21.74], [3.639, 5.604, 18.356], [3.456, 8.435, 23.502], [8.709, 3.146, 21.548], [4.36, 8.574, 15.845], [9.189, 9.507, 17.824], [8.645, 4.18, 18.076], [10.37, 4.653, 16.081], [0.302, 7.345, 19.043], [6.793, 10.339, 13.017], [0.991, 7.105, 15.052], [3.531, 7.332, 14.353], [3.196, 10.064, 15.61], [1.257, 9.471, 13.799], [7.074, 10.552, 17.026], [10.301, 5.56, 18.077], [7.053, 4.733, 16.117], [4.031, 5.923, 12.299], [10.199, 5.678, 13.19], [8.709, 3.363, 16.086], [5.256, 3.153, 15.051], [9.432, 1.789, 12.324]]}, "run_times": ["melt and quench of 2 cells with the learned potential PET-MAD, 64 runs (161 atoms): 2,278 to 5,481 s each on 4 vCPUs (AMD EPYC, Intel Xeon).", "r²SCAN relaxation in VASP, 127 runs (161 atoms): 1,347 to 9,140 s each on 16 vCPUs (AMD EPYC, Intel Xeon).", "HSE06 single point in VASP, 4 runs (161 atoms): 1,898 to 2,344 s each on 16 vCPUs (AMD EPYC)."]}